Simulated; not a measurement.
{"fragment": "SiH3SiH2SiH2", "formula": "Si3H7", "covered_by": "F*, 16 in the cell, or 10.1 a nm²", "face": "MnP-type RhSi(011)", "about": "Part of a network of reactions for the thermal atomic layer deposition of RhSi on itself. The slab was cut from the crystal at rev-vdW-DF2's lattice (a = 5.570, b = 3.107, c = 6.393 Å), and is 7.0 Å thick, with its lowest 50% of atoms held and Si outermost. In rev-vdW-DF2 it had the lowest surface energy of 38 endings of 9 low-index faces that aren't polar, each in its smallest cell, at chemical potentials midway between those of the film's equilibria with its two neighbouring solids. In rev-vdW-DF2's tests of this slab with Cl, CO and an adatom, a finer k-mesh than the energies' moved an energy of adsorption by up to 0.02 eV (1.2%), and more held layers by 0.05 eV (3.8%), where the percentages are of those energies' mean size. The film is taken to be this form of the crystal, though it may grow in another, or be amorphous.", "method": "Plane-wave PAW DFT in our DFT code. rev-vdW-DF2 made the structures and vibrations, from starts that learned potentials proposed, and r²SCAN+rVV10, optB88-vdW and RPBE are single points on those structures. optB88-vdW is close kin to rev-vdW-DF2, so their agreement shows little. RPBE has no dispersion, so it binds large fragments too weakly, to the slab and to each other. A star marks what is adsorbed. Energies are electronic, with no zero-point energy unless they say so. PET-MAD ran with D3 dispersion. The slab is Rh48Si48, with its lowest 48 atoms held, in a cell of 1.58 nm² by 25 Å, with a dipole correction. Its k-mesh is 2×2 shifted for structures and 2×2 shifted for energies, which are extrapolated from a Gaussian smearing of 0.2 eV. Each energy had a search for lower electronic states. rev-vdW-DF2's also tested for a magnet, and the other methods have spin only where it found one. In a bond or a structure the slab's atoms are marked (s) and the layer's (l), and z is from the slab's highest atom under the layer alone. Atoms count as bonded within 1.22 times the sum of their covalent radii plus 0.1 Å, and hollows of different stacking aren't told apart. Wavenumbers are with the slab held still, so by the reduced mass the stretch of a bond to one of its atoms is too low, by up to about half where that atom is much the lighter. The layer is held still too, so the stretch of a heavy atom's bond to one of its light atoms can be several times too low. The layer's copies are spectators, and whatever the equation names is added to them. Every structure has that same count, which stay whole on the slab but are arranged anew, and its energy is taken against the layer alone, as its own search arranged it, which needn't be the lowest way. What is added can squeeze the spectators into the rest of a small cell, which can cost more than on a wide face at this coverage. Only a metal atom that is added, bare or in a complex, may bond to spectators, and not if one of its ligands is their like. Any other bond to one counts as another species, and so as another step. Whether such a layer would form, or last at a process's temperature, isn't tested here.", "the_layer_alone_in_rev-vdW-DF2": {"copies_by_their_bonds": {"F to 1 Si": 13, "F to 1 Rh and 1 Si": 3}, "it_rebuilds_the_face": "It moves atoms of the slab by up to about 1.8 Å."}, "known_errors": ["Against 9 binding energies of H, O and small molecules on Ru, Rh and Ir, derived from measurements, the mean absolute error was 0.33 eV (29% of the mean size) in rev-vdW-DF2, 0.49 (43%) in r²SCAN+rVV10, 0.33 (29%) in optB88-vdW and 0.29 (25%) in RPBE. In rev-vdW-DF2, all of them were too strong. RPBE's error is mostly that of NH₃ and two alkanes, which it binds too weakly or not at all. In rev-vdW-DF2, 7 differences between them of over 0.2 eV (0.61 on average) were 25% off, and 100% had the right sign. So rev-vdW-DF2 missed our pass mark (0.2 eV and 25%, with differences under 50% off and 85% right in sign). Trends between faces are barely tested. No measured case had a halogen, a precursor or a large ligand, or was on Mo or a compound.", "That check is of clean faces. Among spectators only two values were checked, water's binding among O on Ru and CO's barrier to burning among O on Rh (with 0.44 of a layer, against the measured 0.5), and the mean absolute error was 0.18 eV (20% of the mean size) in rev-vdW-DF2, 0.33 (37%) in r²SCAN+rVV10, 0.18 (21%) in optB88-vdW and 0.27 (30%) in RPBE. These are too few for a pass.", "A lower arrangement may exist. A fragment that is no step's reactant has seldom had such a start.", "Of 161 random states and tops on covered faces, a search twice as long from another seed found one lower by over 0.1 eV for 29 (18%), by 1.12 eV at most, and only a higher one for 25. It found one for 1 of the 2 that had none.", "In 14 random cases with no spin in the narrower cells, VASP's r²SCAN+rVV10 gave the saddles' heights over their two ends within 0.008 eV of this program's on average (1.0% of their mean size), and 0.04 eV at worst."], "search": "The learned potential PET-MAD relaxed 120 starts, and then 64 changes to the lowest. Some were set aside, as it broke up (18 starts); one of the slab's atoms left its site (16 starts); a spectator rose out of contact with the slab (14 starts); it bonded to a spectator (10 starts). Another learned potential relaxed the lowest again. DFT relaxed 5 of the proposed structures.", "reaction": "3 SiH4(g) → SiH3SiH2SiH2* + 2.5 H2(g)", "its_energy_eV": {"covered": {"r²SCAN+rVV10": -1.84, "optB88-vdW": -1.48, "RPBE": -0.39, "signs": "agree"}, "clean": {"rev-vdW-DF2": -1.84, "r²SCAN+rVV10": -2.03, "optB88-vdW": -1.54, "RPBE": -0.47}}, "rise_from_the_clean_face_eV": {"rev-vdW-DF2": 0.23, "r²SCAN+rVV10": 0.18, "optB88-vdW": 0.06, "RPBE": 0.08, "range": "0.17 eV, 124% of their mean size (0.17 eV without RPBE)", "signs": "agree"}, "in_rev-vdW-DF2": {"bonded": "Si to 3 Rh and 1 Si; H to 1 Rh (×2)", "bonded_on_the_clean_face": "Si to 2 Rh (×2); Si to 1 Rh and 1 Si; H to 1 Si; H to 1 Rh", "bonds_to_the_slab_Å": {"Si1–Rh(s)": [2.4, 2.41, 2.93], "Si1–Si(s)": [2.73], "H2–Rh(s)": [1.62], "H3–Rh(s)": [1.84]}, "own_bonds_Å": {"Si1–H2": 1.8, "Si1–H3": 1.63, "Si1–Si4": 2.39, "Si4–H5": 1.49, "Si4–H6": 1.5, "Si4–Si7": 2.36, "Si7–H8": 1.5, "Si7–H9": 1.49, "Si7–H10": 1.49}, "bader_charge_e": 0.68, "bader_charges_e": {"Si1": 0.94, "Si4": 1.39, "Si7": 2.15}, "work_function_eV": {"the_layer_alone": 6.81, "with_it": 6.1}, "wavenumbers_cm-1": "43 59 70 101 144 197 214 238 335 381 411 450 485 498 518 654 679 798 825 881 914 920 1152 1358 1866 2139 2148 2174 2190 2209", "to_the_nearest_spectators_Å": ["Si7–F(l) 3.06", "H3–F(l) 3.07", "Si1–F(l) 3.09"]}, "notes_on_the_results": {"doubts": ["SiH3SiH2SiH2*, with the layer, moves an atom of the slab by about 1.91 Å, so it doesn't simply lie on the face as that was cut."]}, "run_times": ["a search for a fragment's layers with the learned potential PET-MAD (128 atoms): 7,575 s on 16 vCPUs (AMD EPYC).", "anneals by molecular dynamics, and relaxations with a learned potential, and not DFT (112 atoms): 118 s on one shared H100.", "relaxations with a learned potential, and not DFT, 2 runs (112 to 122 atoms): 2 to 3 s each on one shared H100.", "rev-vdW-DF2 relaxation of a slab in our DFT code, 10 runs (112 to 122 atoms): 119 to 457 s each on 16 vCPUs (AMD EPYC, Intel Xeon).", "rev-vdW-DF2 single point on a slab in our DFT code, with a search for lower electronic states, 4 runs (112 to 122 atoms): 35 to 726 s each on 16 vCPUs (AMD EPYC, Intel Xeon).", "a search for a fragment's poses with the learned potential PET-MAD (106 atoms): 856 s on 16 vCPUs (AMD EPYC).", "a search for a fragment's poses among spectators with the learned potential PET-MAD (122 atoms): 1,071 s on 16 vCPUs (AMD EPYC).", "r²SCAN+rVV10 single point on a slab in our DFT code, with a search for lower electronic states, 2 runs (112 to 122 atoms): 165 to 168 s each on 16 vCPUs (AMD EPYC).", "optB88-vdW single point on a slab in our DFT code, with a search for lower electronic states, 2 runs (112 to 122 atoms): 41 to 143 s each on 16 vCPUs (AMD EPYC, Intel Xeon).", "RPBE single point on a slab in our DFT code, with a search for lower electronic states, 2 runs (112 to 122 atoms): 30 to 32 s each on 16 vCPUs (AMD EPYC).", "rev-vdW-DF2 force constants of an adsorbate by finite differences in our DFT code, 2 runs (122 atoms): 609 to 2,567 s each on 16 vCPUs (AMD EPYC, Intel Xeon)."]}